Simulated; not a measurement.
{"formula": "Ti3NbIn", "space_group": "Cmcm", "property": "magnetocrystalline anisotropy and orbital moments", "method": {"name": "r²SCAN with spin–orbit coupling, in the projected form, by second variation, summed by tetrahedra", "program": "dft", "known_error": "On 20 ferromagnetic metals in our tests, given their measured structures and orders, it had the measured easy direction for 16 and the anisotropy constant within a factor of two for 10, but another order can reverse its sign. r²SCAN has no unique form for spins that can tilt. On 60 random magnets with small cells, in the DFT code but with smearing, older PAW data and coarser k-meshes, the spin–orbit part in its multicollinear form, which we trust less, differed from the projected form's by a median of 21%, and had the other sign for 6. In the projected form, second variation came within 10% of self-consistent runs for 56 of the 58 of those that had both."}, "notes": ["The anisotropy is for 0 K, and includes the dipolar energy. We haven't tested the orbital moments against measurements.", "An element's sites are numbered as they come in the structure.", "The remaining notes are on the crystal's structure and ground state.", "r²SCAN can give a metal moments that are too large, or that the real one lacks, and can choose the wrong order."], "caution": "Some of these results are doubtful; see the notes after them.", "values": {"anisotropy_constant_MJ_per_m3": 0.095, "anisotropy_energy_meV_per_magnetic_atom": 0.027, "easy_axis": "a", "hard_axis": "b", "direction_is_clear_of_the_k_point_error": false, "spin_magnetisation_T": 0.24, "orbital_moments_μB": {"spins along a": {"Ti1": -0.02, "Ti2": -0.017, "Ti3": -0.01, "Nb": -0.001, "In": -0.003}, "spins along c": {"Ti1": -0.023, "Ti2": -0.015, "Ti3": -0.009, "Nb": -0.003, "In": -0.002}}}, "structure": {"cell": {"a": 4.637, "b": 17.081, "c": 4.643}, "sites": [["Ti", "4c", 0, 0.0536, 0.25], ["Ti", "4c", 0, 0.6609, 0.25], ["Ti", "4c", 0, 0.8396, 0.25], ["Nb", "4c", 0, 0.2413, 0.25], ["In", "4c", 0, 0.4424, 0.25]], "relaxed_in": "r²SCAN", "starting_structure": "a calculated one from the Alexandria database"}, "ground_state": {"method": "r²SCAN", "program": "dft", "energy_above_hull_meV_per_atom": 57, "magnetic_order": "ferromagnetic"}, "notes_on_the_results": {"notes": ["Spin–orbit coupling is added to the collinear state by second variation. In r²SCAN the spin moments within atomic spheres are Ti1 1.25, Ti2 0.65, Ti3 −0.29, Nb −0.11 μB.", "The easiest direction comes out as a. Spins along c cost 0.0271 meV per magnetic atom more, and along b, the hardest, 0.0311. The barrier between the first two is K = 0.095 MJ/m³, to within about 0.072 from the k-points and how they are summed. K is too near its error, so which direction is easier isn't settled.", "In meV per magnetic atom, the energy along c less that along a is made of +0.0205 from spin–orbit coupling in second variation with smearing, +0.0053 from removing the smearing and +0.0013 from the dipolar fields between the atoms (without a sample's shape). Half the change in each element's spin–orbit energy is Ti −0.0022, Nb +0.0119, In +0.0106. That splits what two elements cause together equally between them, and would add up to the first part if second order were exact.", "Orbital moments are means over a site's atoms, projected on orthogonalised (Löwdin) atomic orbitals, in second variation, and positive where parallel to the atom's spin.", "The anisotropy field 2|K|/M would be 0.99 T and the hardness 1.44, but no field, magnetic hardness or energy product is given as a value, since K's sign isn't settled.", "The dipolar part is summed over the spin density of the run without spin–orbit coupling. It leaves out each atom's field on itself, taking an atom to be all the points that lie nearest to it. With touching spheres as the atoms, it would be +0.0014 meV per magnetic atom, in place of +0.0013.", "In its projected form, r²SCAN sees the spin density only along the direction that is being tested, so a tilt of the spins away from that direction has no exchange field.", "The finest k-mesh has 2,304 points. The directions' energies are summed on it by tetrahedra, which have no smearing but converge more slowly with the k-mesh. The density, the spin and orbital moments and the elements' shares have a Gaussian smearing of 0.1 eV. The PAW data and the cutoff, of 396 eV, are the defaults of the DFT code."]}, "run_times": {"this_property": ["r²SCAN single point (10 atoms, 288 k-points, spin-polarised): 40 s on 8 vCPUs (Intel Xeon).", "NumPy and SciPy, dipolar sum over the spin density: 7 s on 8 vCPUs (Intel Xeon).", "r²SCAN single point with force-theorem magnetic anisotropy, continued from the converged state (10 atoms, 288 k-points, 2,304-point k-mesh for the non-self-consistent bands, spin-polarised): 4.1 min on 8 vCPUs (Intel Xeon).", "Together these used 39 vCPU-minutes."]}}